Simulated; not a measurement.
{"material": "Two layers of SnSe₂, antiparallel, at −2% biaxial strain", "series": ["Two layers of SnSe₂, antiparallel: the biaxial strain changes"], "method": "Plane-wave PAW DFT in VASP, with static nuclei and a dipole correction, for a free-standing stack. It's relaxed in r²SCAN+rVV10 at 380 eV and 12×12 k-points, and again in each of rev-vdW-DF2, optB86b-vdW and LDA, on that method's own lattice. The lattice is the lone layer's, with the stated strain (positive is tensile). HSE06-D3(BJ) gives single points on the r²SCAN+rVV10 structures, at 350 eV and 9×9 k-points. Levels are generalised Kohn–Sham ones, on the mesh and the lines of symmetry, or for HSE06 on its mesh and at the main method's edges and valleys. Spin–orbit coupling is left out unless it's named, and starts with spin were tried in r²SCAN+rVV10. Each layer's type of structure is assumed, and it may never have been made in that form. The whole upper layer is shifted along the cell's long diagonal, and at each shift only its mean place in the plane is held. Each stacking keeps its symmetry, which in the hollows is threefold. Barriers and stresses are read from a Fourier series through those energies and slopes. Real bilayers switch by moving their walls, so the barrier gives no coercive field. The FFT grids are set by hand, so that compared runs share them, and VASP warns wherever one is under its accurate size.", "definitions": "In the eclipsed stacking the facing anions lie over each other, and the hollow ones are a third and two thirds of the cell's long diagonal from it. A stacking's letters are its planes' sites from the bottom, with capitals for the anions and a space between layers. Two layers are parallel if the sites run the same way from the first plane of each to its second. The binding energy is against the layers alone on the same lattice, per area of one interface, and a spacing is between the facing planes of atoms. The potential's step is the electrostatic potential in the vacuum above less that below, and so is positive where the dipole points up. An electron's vacuum level is that much higher below than above. The polarisation is the dipole per area, which is ε₀ times the step. The moved electrons are those that cross the middle of a gap as the layers are put together.", "known_errors": ["Against measurements, r²SCAN+rVV10's mean absolute error, as a share of their mean, is 16% for the steps of BN's and four dichalcogenides' parallel stacks of 2 to 6 layers (chiefly Wang et al., arXiv:2108.07659, and Cao et al., arXiv:2407.20303; 14 values, mostly too low; 18% in changes between like cases, with 13 of 16 the right way; mark met); 2.8% for a BN bilayer's steps up to 1.7 GPa (arXiv:2609.30491; 5 values, mostly too high; 13% in changes between like cases, with 10 of 10 the right way; mark met); 6% for the splittings at K between the layers of WSe₂ (2 values; 36% in changes between like cases, with 1 of 1 the right way; mark met); 7% for bilayers' shear modes (10 values, mostly too low; 29% in changes between like cases, with 4 of 4 the right way; mark met); 6% for their breathing modes (7 values, mostly too low; 48% in changes between like cases, with 5 of 5 the right way; mark met); 51% for a shear wall's width in WS₂ (Weston et al., arXiv:1911.12664, who don't define it; 1 value, too high; mark missed); 0.3% for hexagonal layers' lattice constants, against their bulk crystals' (11 values, mostly too high; 2.2% in changes between like cases, with 53 of 53 the right way; mark met); 1.6% for the distances between layers' middles, against their bulk crystals' (13 values, mostly too high; 3.4% in changes between like cases, with 67 of 67 the right way; mark met). The marks are our own, and were set beforehand.", "Barriers and binding energies weren't checked against measurements. In an early sample of these bilayers, the bridge's energy differs from the RPA's by 6% (40 cases, and 30% at worst) in r²SCAN+rVV10, and by 77% (40 cases, mostly above, and 124% at worst) in HSE06-D3(BJ). Neither the RPA nor HSE06-D3(BJ) has its own spacings, on which that energy depends steeply.", "The LDA has no long-range dispersion. Its binding energies in an early sample of bilayers differ from r²SCAN+rVV10's by 34% (144 cases, mostly below, and 50% at worst).", "In an early sample, Quantum ESPRESSO differs from VASP by 7% (47 cases, mostly below, and at worst −9.9 against +1.9 mV) in the step, and 11% (56 cases, mostly below, and 18% at worst) in the bridge's energy. Each such percentage is the sum of the differences' sizes over the sum of the values'. A later case can differ by more than the sample's worst.", "A Janus layer's own step differs between the codes through Quantum ESPRESSO's potentials, which were made for PBE. In one MoSSe layer its step is 11% under VASP's with PseudoDojo's and 5% over with SG15's, while harder potentials move VASP's by under 2%.", "Band edges and gaps weren't checked against measurements. These methods' gaps, HSE06's included, are usually under a free layer's quasiparticle gap."], "layers_from_the_bottom": [{"layer": "SnSe₂", "structure": "octahedral (T)", "r²SCAN+rVV10": {"own_lattice_constant_A": 3.816, "strain_percent": -2.0, "size_of_its_own_step_V": 0.0}}], "symmetry": "The two hollow stackings are each other's mirror images, with the same energy and opposite dipoles. So only the first is listed, and the bridge and the eclipsed stacking have no vertical dipole.", "lattice_constant_A": {"r²SCAN+rVV10": 3.739, "rev-vdW-DF2": 3.762, "optB86b-vdW": 3.754, "LDA": 3.696}, "binding_energy_in_the_lower_hollow_meV_per_A2": {"r²SCAN+rVV10": 16.47, "LDA": 13.03}, "stackings": {"first hollow": {"sites": "AbC AcB", "spacing_A": {"r²SCAN+rVV10": 3.161, "rev-vdW-DF2": 2.964, "optB86b-vdW": 2.98, "LDA": 2.799}, "potential's_step_mV": {"r²SCAN+rVV10": 11.3, "rev-vdW-DF2": 25.2, "optB86b-vdW": 23.9, "LDA": 28.1, "HSE06-D3(BJ)": 9.1}, "upward_force_left_on_the_upper_layer_eV_per_A_per_cell": {"HSE06-D3(BJ)": -0.11}, "electrons_moved_up_1e12_per_cm2": {"r²SCAN+rVV10": [-0.26]}, "rise_of_the_mean_potential_at_the_atoms_between_the_layers_mV": {"r²SCAN+rVV10": 14.0, "rev-vdW-DF2": 30.4, "rev-vdW-DF2 with spin–orbit coupling": 31.6, "optB86b-vdW": 28.9, "LDA": 35.5, "HSE06": 10.9}, "shear_mode_of_rigid_layers_per_cm": {"r²SCAN+rVV10": 15.1, "optB86b-vdW": 17.1, "LDA": 19.6}, "breathing_mode_of_rigid_layers_per_cm": {"r²SCAN+rVV10": 25.9, "rev-vdW-DF2": 26.8, "optB86b-vdW": 26.6, "LDA": 29.5}, "gap_eV": {"r²SCAN+rVV10": 0.864, "rev-vdW-DF2": 0.434, "optB86b-vdW": 0.45, "LDA": 0.382, "HSE06": 1.223}, "valence_and_conduction_edges_against_the_vacuum_above_eV": {"r²SCAN+rVV10": [-6.081, -5.217], "rev-vdW-DF2": [-5.884, -5.45], "optB86b-vdW": [-5.835, -5.385], "LDA": [-5.797, -5.414], "HSE06": [-6.281, -5.057]}, "their_places": {"r²SCAN+rVV10": ["0.24 of the way from Γ to M, with 58% and 42% on the layers from the bottom", "M, with 38% and 62% on the layers from the bottom"], "rev-vdW-DF2 with spin–orbit coupling": ["Γ, with 66% and 34% on the layers from the bottom", "M, with 35% and 65% on the layers from the bottom"], "HSE06": ["0.24 of the way from Γ to M, with 56% and 44% on the layers from the bottom", "M, with 40% and 60% on the layers from the bottom"]}}, "bridge": {"sites": "midway between the hollows", "energy_over_the_first_hollow_meV_per_cell": {"r²SCAN+rVV10": 16.85, "LDA": 26.0, "HSE06-D3(BJ)": 27.5}, "spacing_A": {"r²SCAN+rVV10": 3.289, "LDA": 2.968}, "upward_force_left_on_the_upper_layer_eV_per_A_per_cell": {"HSE06-D3(BJ)": -0.104}}, "eclipsed": {"sites": "AbC CbA", "energy_over_the_first_hollow_meV_per_cell": {"r²SCAN+rVV10": 78.89, "LDA": 97.76, "HSE06-D3(BJ)": 131.27}, "spacing_A": {"r²SCAN+rVV10": 3.882, "rev-vdW-DF2": 3.789, "optB86b-vdW": 3.784, "LDA": 3.732}, "upward_force_left_on_the_upper_layer_eV_per_A_per_cell": {"HSE06-D3(BJ)": -0.082}}}, "sliding_between_the_hollows": {"change_in_the_step_from_the_first_to_the_second_mV": {"r²SCAN+rVV10": -22.5, "rev-vdW-DF2": -50.3, "optB86b-vdW": -47.7, "LDA": -56.3, "HSE06-D3(BJ)": -18.2}, "half_the_change_in_polarisation_pC_per_m": {"r²SCAN+rVV10": 0.1, "rev-vdW-DF2": 0.223, "optB86b-vdW": 0.211, "LDA": 0.249, "HSE06-D3(BJ)": 0.08}, "methods_agree_on_that_change's_sign": "yes", "barrier_from_the_lower_hollow_meV_per_cell": {"r²SCAN+rVV10": 16.85, "LDA": 26.0}, "barrier_from_the_lower_hollow_meV_per_A2": {"r²SCAN+rVV10": 1.392, "LDA": 2.198}, "largest_shear_stress_out_of_the_lower_hollow_MPa": {"r²SCAN+rVV10": 329.0, "LDA": 526.0}}, "lone_wall_between_opposite_domains": {"model": "These are worked out from each method's sliding curve and the layer's stiffness, by the continuum Frenkel–Kontorova model of two flat sheets that share the strain, and not from a cell with a wall in it. A shear wall runs along the slip, and a tensile one across it. The width is the slip over its steepest gradient.", "layer's_C11_and_C12_N_per_m": {"r²SCAN+rVV10": [83.1, 22.4], "rev-vdW-DF2": [72.4, 19.8], "optB86b-vdW": [73.5, 20.2], "LDA": [78.7, 22.5]}, "shear_wall's_energy_eV_per_nm": {"r²SCAN+rVV10": 0.741, "optB86b-vdW": 0.775, "LDA": 0.886}, "shear_wall's_width_nm": {"r²SCAN+rVV10": 3.98, "optB86b-vdW": 3.36, "LDA": 3.01}, "tensile_wall's_energy_eV_per_nm": {"r²SCAN+rVV10": 1.226, "optB86b-vdW": 1.287, "LDA": 1.484}, "tensile_wall's_width_nm": {"r²SCAN+rVV10": 6.59, "optB86b-vdW": 5.59, "LDA": 5.04}}, "r²SCAN+rVV10_along_the_long_diagonal": {"shift_from_the_eclipsed_stacking_A": [0.0, 1.079, 2.159, 2.699, 3.238], "energy_meV_per_cell": [78.89, 50.55, 0.0, 9.66, 16.85], "spacing_A": [3.882, 3.59, 3.161, 3.225, 3.289], "potential's_step_mV": [0.0, 3.8, 11.3, 9.1, 0.0]}, "r²SCAN+rVV10_structure_in_the_first_hollow": {"cell_A": [[3.2384, -1.8697, 0.0], [3.2384, 1.8697, 0.0], [0.0, 0.0, 24.0]], "fractional_positions": {"Se": "0.0000 0.0000 0.3003; 0.6667 0.6667 0.4342; 0.0000 0.0000 0.5659; 0.3333 0.3333 0.6997", "Sn": "0.3333 0.3333 0.3672; 0.6667 0.6667 0.6328"}}, "run_times": ["r²SCAN+rVV10 relaxation in VASP, 8 runs (3 to 6 atoms): 44 to 303 s each on 8 vCPUs (AMD EPYC, Intel Xeon).", "r²SCAN+rVV10 relaxation in VASP, 4 runs (6 atoms): 228 to 487 s each on 16 vCPUs (AMD EPYC).", "r²SCAN+rVV10 single point and bands in VASP (6 atoms): 107 s on 16 vCPUs (AMD EPYC).", "r²SCAN+rVV10 single points in VASP (6 atoms): 444 s on 8 vCPUs (AMD EPYC).", "rev-vdW-DF2 relaxation in VASP, 10 runs (3 to 6 atoms): 37 to 246 s each on 8 vCPUs (AMD EPYC, Intel Xeon).", "rev-vdW-DF2 single point and bands in VASP (6 atoms): 132 s on 8 vCPUs (AMD EPYC).", "rev-vdW-DF2 single point and bands with spin–orbit coupling in VASP (6 atoms): 301 s on 16 vCPUs (AMD EPYC).", "rev-vdW-DF2 single points in VASP (6 atoms): 146 s on 8 vCPUs (AMD EPYC).", "optB86b-vdW relaxation in VASP, 10 runs (3 to 6 atoms): 23 to 372 s each on 8 vCPUs (AMD EPYC, Intel Xeon).", "optB86b-vdW single point and bands in VASP (6 atoms): 116 s on 8 vCPUs (AMD EPYC).", "optB86b-vdW single points in VASP (6 atoms): 280 s on 8 vCPUs (AMD EPYC).", "LDA relaxation in VASP, 10 runs (3 to 6 atoms): 16 to 245 s each on 8 vCPUs (AMD EPYC, Intel Xeon).", "LDA single point and bands in VASP (6 atoms): 53 s on 8 vCPUs (AMD EPYC).", "LDA single points in VASP (6 atoms): 161 s on 8 vCPUs (AMD EPYC).", "HSE06-D3(BJ) single point in VASP, 3 runs (6 atoms): 839 to 974 s each on 32 vCPUs (AMD EPYC).", "r²SCAN+rVV10 single points with spin in VASP (6 atoms): 456 s on 8 vCPUs (AMD EPYC).", "r²SCAN+rVV10 single points of the layers, together and alone, in VASP (6 atoms): 219 s on 8 vCPUs (AMD EPYC)."]}